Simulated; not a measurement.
{"formula": "Y3Rh7Cu2", "space_group": "R-3m", "property": "Bader charges", "method": {"name": "r²SCAN, with Bader's analysis of the density", "program": "our DFT code", "known_error": "In our tests on over 100 crystals, our DFT code's and VASP's mean charges of an element differed by 0.01 e in the median, and by about 0.3 e at most, in perchlorates, where our DFT code's match a calculation with all the electrons."}, "notes": ["Sites are numbered by element in the order of the structure's list, and are given only where an element's atoms differ by 0.05 e or more.", "A Bader charge is not an oxidation state: in a salt it's usually smaller, and in an alloy it also counts how the atoms share the space.", "Our own script averages the atoms' charges, and gives any maximum of the density on a bond between two like atoms of a non-metal or metalloid to those atoms.", "Electrons between the atoms, as in an electride, count as an atom's unless the density has a maximum there."], "values": {"mean_charges_e": {"Y": 1.73, "Rh": -0.72, "Cu": -0.09}, "charges_of_unlike_sites_e": {"Y1": 1.81, "Y2": 1.69}, "mean_basin_volumes_Å3": {"Y": 14.7, "Rh": 18.6, "Cu": 13.1}}, "structure": {"cell": {"a": 5.255, "c": 25.128}, "sites": [["Y", "3a", 0, 0, 0], ["Y", "6c", 0, 0, 0.1401], ["Rh", "3b", 0, 0, 0.5], ["Rh", "18h", 0.1649, 0.8351, 0.2514], ["Cu", "6c", 0, 0, 0.3339]], "relaxed_in": "r²SCAN", "starting_structure": "a calculated one from the Alexandria database"}, "ground_state": {"method": "r²SCAN", "program": "our DFT code", "energy_above_hull_meV_per_atom": 6, "magnetic_order": "none"}, "run_times": {"this_property": ["Our DFT code, r²SCAN single point with Bader charges (12 atoms, 500 k-points): 38 s on 4 vCPUs (Intel Xeon)."]}}